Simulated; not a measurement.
{"formula": "Sr2Ag4InSn3", "space_group": "P-4m2", "property": "Bader charges", "method": {"name": "r²SCAN, with Bader's analysis of the density", "program": "our DFT code", "known_error": "In our tests on over 100 crystals, our DFT code's and VASP's mean charges of an element differed by 0.01 e in the median, and by about 0.3 e at most, in perchlorates, where our DFT code's match a calculation with all the electrons."}, "notes": ["Sites are numbered by element in the order of the structure's list, and are given only where an element's atoms differ by 0.05 e or more.", "A Bader charge is not an oxidation state: in a salt it's usually smaller, and in an alloy it also counts how the atoms share the space.", "Our own script averages the atoms' charges, and gives any maximum of the density on a bond between two like atoms of a non-metal or metalloid to those atoms.", "Electrons between the atoms, as in an electride, count as an atom's unless the density has a maximum there.", "The values leave out spin–orbit coupling."], "structure": {"cell": {"a": 4.635, "c": 11.8}, "sites": [["Sr", "2g", 0, 0.5, 0.2425], ["Ag", "1a", 0, 0, 0], ["Ag", "1b", 0.5, 0.5, 0], ["Ag", "2g", 0, 0.5, 0.639], ["In", "1c", 0.5, 0.5, 0.5], ["Sn", "1d", 0, 0, 0.5], ["Sn", "2g", 0, 0.5, 0.8686]], "relaxed_in": "r²SCAN", "starting_structure": "a calculated one from the Alexandria database"}, "values": {"mean_charges_e": {"Sr": 1.42, "Ag": -0.57, "In": 0.09, "Sn": -0.22}, "charges_of_unlike_sites_e": {"Ag1": -0.43, "Ag2": -0.43, "Ag3": -0.7, "Sn1": -0.15, "Sn2": -0.26}, "mean_basin_volumes_Å3": {"Sr": 20.9, "Ag": 25.0, "In": 25.6, "Sn": 28.8}}, "ground_state": {"method": "r²SCAN", "program": "our DFT code", "energy_above_hull_meV_per_atom": 17, "magnetic_order": "none"}, "run_times": {"this_property": ["Our DFT code, r²SCAN single point with Bader charges (10 atoms, 384 k-points): 40 s on 4 vCPUs (AMD EPYC)."]}}